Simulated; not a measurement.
{"formula": "AgCuAl2O4", "space_group": "P-6m2", "property": "band gap", "method": {"name": "HSE06, without phonons or spin–orbit coupling, but for the values that name the coupling", "program": "dft", "known_error": "In our tests on 80 compounds of Cu or Ag, HSE06 missed the measured gap by 0.35 eV on average, and was usually too narrow."}, "notes": ["The remaining notes are on the crystal's structure and ground state.", "r²SCAN binds monovalent Cu in oxides too weakly against divalent Cu and the metal, by about 0.1 eV for each Cu atom in our test against measurement. So it makes Cu₂O unstable against CuO and Cu, though the real one is stable."], "structure": {"cell": {"a": 2.864, "c": 11.775}, "sites": [["Ag", "1a", 0, 0, 0], ["Cu", "1d", "1/3", "2/3", 0.5], ["Al", "2i", "2/3", "1/3", 0.2606], ["O", "2g", 0, 0, 0.1794], ["O", "2h", "1/3", "2/3", 0.3421]], "relaxed_in": "r²SCAN", "starting_structure": "a calculated one from the Open Quantum Materials Database"}, "values": {"band_gap_eV": 2.34, "gap_type": "indirect", "valence_top_at": "H", "conduction_bottom_at": "Γ", "least_direct_gap_eV": 3.39, "least_direct_gap_at": "M", "band_gap_with_spin_orbit_eV": 2.34}, "ground_state": {"method": "r²SCAN", "program": "dft", "energy_above_hull_meV_per_atom": 26, "band_gap_eV": 1.26, "magnetic_order": "none"}, "notes_on_the_results": {"notes": ["Spin–orbit coupling doesn't change the gap in r²SCAN on this structure, and so is taken not to change HSE06's."]}, "run_times": {"this_property": ["HSE06 single point with band energies (8 atoms, 300 k-points, bands at 4 k-points): 80 s on 16 vCPUs (AMD EPYC).", "r²SCAN+SOC single point with band energies (8 atoms, 128 k-points, with a search for the band edges): 58 s on 16 vCPUs (Intel Xeon).", "Together these used 37 vCPU-minutes.", "Of these, the runs added for a study of the band edges with spin–orbit coupling used 15 vCPU-minutes."]}}